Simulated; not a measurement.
{"formula": "RbHgPd2F8", "space_group": "P-1", "property": "electric field gradients and quadrupole couplings", "method": {"name": "r²SCAN", "program": "dft", "known_error": "These runs use the DFT code's usual PAW data, as the ground state did."}, "notes": ["The gradients are for atoms at rest. Vzz is the tensor's principal value of largest size. A coupling is the size of eQVzz/h, for the isotope's tabulated quadrupole moment Q (Stone, IAEA, INDC(NDS)-0833, 2021). A site's number counts its element's sites in the structure's order.", "Spin–orbit coupling is left out, which can move the gradients at and beside Hg. In our tests it moved some heavy elements' by next to nothing, and Bi's in Bi₂Se₃ by over half.", "We haven't compared a gradient at Hg with measurement, so the known error doesn't cover it.", "The gradients are those of the magnetic state, whose order, uneven filling of the orbitals or slight distortion can give a site a gradient or an asymmetry that the structure's symmetry forbids. Where it makes a site's atoms differ, the largest is given. An NQR line leaves out the hyperfine field of that order, which would split it.", "The remaining notes are on the crystal's structure and ground state.", "r²SCAN can choose the wrong magnetic order, or give one to a crystal that really has none."], "caution": "The crystal's structure or ground state is in some doubt; see the notes after the results.", "values": {"sites": {"Rb": {"Vzz_1e21_V_per_m2": 3.38, "asymmetry": 0.67, "isotope": "87Rb", "quadrupole_coupling_size_MHz": 10.9, "highest_NQR_line_MHz": 5.85}, "Hg": {"Vzz_1e21_V_per_m2": 18.7, "asymmetry": 0.71, "Vzz_axis": "along a", "isotope": "201Hg", "quadrupole_coupling_size_MHz": 175, "highest_NQR_line_MHz": 94.5}, "Pd": {"Vzz_1e21_V_per_m2": null}, "F1": {"Vzz_1e21_V_per_m2": 15.3, "asymmetry": 0.53}, "F2": {"Vzz_1e21_V_per_m2": 14.0, "asymmetry": 0.58}, "F3": {"Vzz_1e21_V_per_m2": 11.6, "asymmetry": 0.44}, "F4": {"Vzz_1e21_V_per_m2": 18.1, "asymmetry": 0.16}}}, "structure": {"cell": {"a": 4.374, "b": 5.255, "c": 8.796, "alpha": 84.27, "beta": 88.8, "gamma": 81.29}, "sites": [["Rb", "1a", 0, 0, 0], ["Hg", "1b", 0, 0, 0.5], ["Pd", "2i", 0.4907, 0.5014, 0.2918], ["F", "2i", 0.1018, 0.7393, 0.3111], ["F", "2i", 0.125, 0.7396, 0.7282], ["F", "2i", 0.4157, 0.279, 0.4793], ["F", "2i", 0.4367, 0.2991, 0.8962]], "relaxed_in": "r²SCAN", "starting_structure": "a calculated one from the Alexandria database"}, "ground_state": {"method": "r²SCAN", "program": "dft", "energy_above_hull_meV_per_atom": 82, "magnetic_order": "ferromagnetic", "kind_of_order_is_decided_in_this_method": false}, "notes_on_the_results": {"notes": ["In 10²¹ V/m², Vzz comes out as −16.7 (asymmetry 0.25) at Pd. That isn't given as a value, since it's what is left of large parts that cancel, on which our codes have disagreed.", "The remaining notes are on the crystal's structure and ground state.", "The magnetic order is undecided, since the lowest states are too close to rank with confidence.", "The gap depends on the order: in r²SCAN and on the same k-points, another state, with opposed spins and no net moment, has a gap that is 0.07 eV wider.", "In r²SCAN, a gap as narrow as this crystal's is often half the real one, or less."]}, "run_times": {"this_property": ["r²SCAN single point with electric field gradients (12 atoms, 216 k-points, spin-polarised): 1.8 min on 4 vCPUs (Intel Xeon)."]}}